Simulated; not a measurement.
{"formula": "Hf2Fe2Ir2GaAl", "space_group": "P-4m2", "property": "band gap under pressure", "method": {"name": "r²SCAN, from cells of slightly less and more volume with the shape and atoms relaxed, at 0 K", "program": "dft", "known_error": "In our tests of r²SCAN on nine mostly stiff crystals without moments, the gap's dE/d ln V was on average 1.0 eV from the measured one and its dE/dP 7 meV per GPa, though a soft crystal's error per GPa can be many times that."}, "notes": ["The slopes leave out spin–orbit coupling, which can change them.", "The remaining notes are on the crystal's structure and ground state.", "r²SCAN puts the magnetic metals Cr, Fe and Co too low in energy beside many of their compounds, so one that has been made can seem unstable, most of all where that element is among its competing phases.", "In an intermetallic compound, boride, carbide or silicide of a transition metal, the gap in r²SCAN can be too wide as well as too narrow."], "caution": "Some of these results are doubtful; see the notes after them.", "structure": {"cell": {"a": 4.347, "c": 6.148}, "sites": [["Hf", "1a", 0, 0, 0], ["Hf", "1c", 0.5, 0.5, 0.5], ["Fe", "2g", 0, 0.5, 0.2509], ["Ir", "2g", 0, 0.5, 0.7474], ["Ga", "1b", 0.5, 0.5, 0], ["Al", "1d", 0, 0, 0.5]], "relaxed_in": "r²SCAN", "starting_structure": "a calculated one from the Open Quantum Materials Database"}, "values": {"gap_slope_with_pressure_meV_per_GPa": 3.6, "gap_slope_with_log_volume_eV": -0.78, "least_direct_gap_slope_with_log_volume_eV": -0.76, "hydrostatic_bulk_modulus_GPa": 216}, "ground_state": {"method": "r²SCAN", "program": "dft", "energy_above_hull_meV_per_atom": 103, "band_gap_eV": 0.32, "band_gap_with_spin_orbit_eV": 0.27, "magnetic_order": "none"}, "notes_on_the_results": {"notes": ["With 1% less and more volume (steps of 0.01 in ln V), and the shape and atoms relaxed, the pressure changes by +2.21 and −2.12 GPa, which is a bulk modulus of 216 GPa. Each 1% of volume changes a by 0.33% and c by 0.34%.", "The r²SCAN gap changes by +8 meV when squeezed and by −8 meV when stretched, so dE/d ln V is −0.78 eV and dE/dP is 3.6 meV per GPa.", "The gap stays direct, so the least direct gap has nearly the same slope.", "A slope of under 1 eV in the volume is within the method's error, so even its sign is unsure."]}, "run_times": {"this_property": ["r²SCAN relaxation in a fixed cell, 5 runs (8 atoms, 360 k-points): from 22 s (1 step) to 30 s (2 steps) on 4 vCPUs (AMD EPYC), summing to 2.3 min.", "r²SCAN single point with band energies, 3 runs (8 atoms, 245 k-points, bands at 42 k-points): 12 to 15 s each on 4 vCPUs (AMD EPYC), summing to 40 s.", "Together these used 12 vCPU-minutes."]}}